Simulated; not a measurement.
{"formula": "K3Ba2NpO6", "space_group": "C2/m", "property": "orbital make-up of the electronic states", "method": {"name": "r²SCAN+U (U = 1 eV on Np), with Löwdin's projections of the states", "program": "dft", "known_error": "We haven't tested it with a U on an f shell, and without a U another choice of orbitals often changes a share by 10 to 60% of itself, and typically moves a centre by 0.1 eV, or by 0.3 for an early metal's d and 0.7 for a metal's p."}, "notes": ["The DFT code projects the states on free atoms' orbitals, made orthogonal by Löwdin's method, and our own script averages over energy, so counts and shares are approximate.", "A shell's centre is the mean energy of the middle 80% of its filled states, over all its element's atoms, and its marks are the means around their 10% and 90% points. Its count includes its share of the bonds, so a formally empty shell has one too.", "What a shell has below the lowest energy that is counted, as in the 2s bands of N, O and F, is left out, so its count can be short.", "Energies are from the valence-band top, and states are counted down to −12 eV, or −17 for K 3p and Ba 5p. A shell may have gaps between its marks, so its centre is a mean and needn't be a level. Weight in a distant band can pull a mark far out, and the centre too.", "The U lowers the filled states of the shell that it acts on and raises the empty ones, so these figures depend on its size.", "In reality the 5f states of Np are much changed by spin–orbit coupling and by correlation, which are left out, so their figures are only a rough guide.", "The shares of the highest filled and the lowest empty state are means over any states that are degenerate with them. Those within 0.3 eV can differ, since a flatter band nearby can outweigh that state.", "The rest of the states lies in shells that aren't named, such as most elements' outer s, or in no orbital, as between the atoms. Most metals' empty p shells aren't projected on, so their neighbours' counts and shares take in part of that weight.", "The empty d shell of Ba is projected on for the shares, and not for the counts.", "The d shells of Ba and Np are wide enough to take in part of the neighbours' states, so their weight in the filled states can be too high.", "These states are calculated without spin–orbit coupling, which would split Ba 5p.", "The remaining notes are on the crystal's structure and ground state.", "The ground state's moments on neptunium are the spins alone, without the orbital moments that spin–orbit coupling brings. The real moments on neptunium, and their order, may be quite different, or they may vanish.", "With spin–orbit coupling a gap in r²SCAN+U is usually too narrow, so it needn't be nearer the real one than the gap without.", "r²SCAN+U can choose the wrong magnetic order, or give one to a crystal that really has none."], "caution": "The crystal's structure or ground state is in some doubt; see the notes after the results.", "structure": {"cell": {"a": 6.577, "b": 11.386, "c": 6.539, "beta": 109.57}, "sites": [["K", "2a", 0, 0, 0], ["K", "4g", 0, 0.3417, 0], ["Ba", "4h", 0, 0.1672, 0.5], ["Np", "2d", 0, 0.5, 0.5], ["O", "4i", 0.2868, 0, 0.6924], ["O", "8j", 0.2048, 0.3627, 0.6982]], "relaxed_in": "r²SCAN+U (U = 1 eV on Np)", "starting_structure": "a calculated one from the Alexandria database"}, "values": {"filled_shells": {"K 3p": {"electrons_per_atom": 6.0, "centre_eV": -14.05, "lower_mark_eV": -14.2, "upper_mark_eV": -13.9}, "Ba 5p": {"electrons_per_atom": 5.9, "centre_eV": -12.04, "lower_mark_eV": -12.3, "upper_mark_eV": -11.0}, "Np 6d": {"electrons_per_atom": 1.6, "centre_eV": -3.41, "lower_mark_eV": -3.7, "upper_mark_eV": -2.8}, "Np 5f": {"electrons_per_atom": 3.6, "centre_eV": -1.6, "lower_mark_eV": -2.8, "upper_mark_eV": -0.1}, "O 2p": {"electrons_per_atom": 5.0, "centre_eV": -2.56, "lower_mark_eV": -3.6, "upper_mark_eV": -1.7}}, "shares_within_0.3_eV_of_the_valence_band_top_percent": {"Np 5f": 72, "O 2p": 24, "Ba 5d": 2, "the rest": 2}, "shares_within_0.3_eV_of_the_conduction_band_bottom_percent": {"Np 5f": 77, "O 2p": 13, "Ba 5d": 4, "the rest": 6}, "shares_of_the_highest_filled_state_percent": {"Np 5f": 69, "O 2p": 28, "Ba 5d": 1, "the rest": 2}, "shares_of_the_lowest_empty_state_percent": {"Np 5f": 65, "O 2p": 12, "Ba 5d": 9, "the rest": 14}, "other_spins_edge_below_the_valence_band_top_eV": 1.52, "other_spins_edge_above_the_conduction_band_bottom_eV": 0.65, "top_and_bottom_have_opposite_spins": false}, "ground_state": {"method": "r²SCAN+U", "program": "dft", "energy_above_hull_meV_per_atom": 0, "magnetic_order": "ferromagnetic", "kind_of_order_is_decided_in_this_method": false}, "notes_on_the_results": {"notes": ["The highest energy at which K 3p holds most of the states is −13.78 eV, and the next band begins 1.40 eV above that. The highest energy at which Ba 5p holds most of the states is −11.63 eV, and the next band begins 7.75 eV above that.", "The remaining notes are on the crystal's structure and ground state.", "The magnetic order is undecided, since the lowest states are too close to rank with confidence.", "The gap depends on the order: in r²SCAN+U and on the same k-points, another state, with opposed spins and no net moment, has a gap that is 0.11 eV wider.", "The electrons with a U may settle in several states, and this is the lowest that a search found in this cell."]}, "run_times": {"this_property": ["r²SCAN+U single point with density of states, 2 runs (12 atoms, 100 k-points, 900-point k-mesh for the density of states, spin-polarised): 1.7 to 2.1 min each on 16 vCPUs (Intel Xeon).", "Of these, the runs added for the analysis of the shells (methods run: r²SCAN+U) used 28 vCPU-minutes.", "Of these, the runs added for the analysis of the band edges (methods run: r²SCAN+U) used 34 vCPU-minutes.", "A calculation may also rest on runs that weren't added for it."]}}